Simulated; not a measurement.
{"step": "Ir(cyclo[CH2CH2CHCHCH2CHCHCH])(EtCp)* → Ir(EtCp)* + cyclo[CH2CH2CHCHCH2CHCHCH]*", "abbreviations": {"EtCp": "ethylcyclopentadienyl, C7H9"}, "face": "Ir(100)", "about": "Part of a network of reactions for the thermal atomic layer deposition of Ir on itself. The slab was cut from the crystal at rev-vdW-DF2's lattice (a = 3.859 Å), and is 7.7 Å thick, with its lowest 60% of atoms held. In rev-vdW-DF2 its surface energy is 22% above that of the lowest face that was tried, (111). In rev-vdW-DF2's tests of this slab with Cl, CO and an adatom, a finer k-mesh than the energies' moved an energy of adsorption by up to 0.009 eV (0.5%), a wider cell (where the site was the same) by 0.02 eV (0.9%), and more held layers by 0.06 eV (3.3%), where the percentages are of those energies' mean size. This face is as it was cut. A real clean Ir(100) takes on a denser, nearly hexagonal top layer, which many adsorbates undo, and which wasn't calculated.", "method": "Plane-wave PAW DFT in our DFT code. rev-vdW-DF2 made the structures and vibrations, from starts that learned potentials proposed, and r²SCAN+rVV10, optB88-vdW and RPBE are single points on those structures. optB88-vdW is close kin to rev-vdW-DF2, so their agreement shows little, and RPBE has no dispersion, so it binds large fragments too weakly. A star marks what is adsorbed. Each fragment is alone in its cell on a clean face, where a film that grows is crowded and rough. Energies are electronic, with no zero-point energy unless they say so. The slab is Ir125, with its lowest 75 atoms held, in a cell of 1.86 nm² by 27.5 Å, with a dipole correction. Its k-mesh is 2×2 shifted for structures and 3×3 shifted for energies, which are extrapolated from a Gaussian smearing of 0.2 eV. Each energy had a search for lower electronic states. rev-vdW-DF2's also tested for a magnet, and the other methods have spin only where it found one. Wavenumbers are with the slab held still, so by the reduced mass the stretch of a bond to one of its atoms is too low, by up to about half where that atom is much the lighter. Reactants and products are each at their lowest found, and apart, from runs that aren't among those timed here. Atoms count as bonded within 1.22 times the sum of their covalent radii plus 0.1 Å, and hollows of different stacking aren't told apart.", "search": "The learned potential PET-MAD began 64 scans, and refined the lowest, which it also tried at 24 other places. Another learned potential climbed from 32 copies of the lowest tops. DFT tried 2 of the lowest paths, and a lower one may exist. Moves between sites and conformers are taken to be faster than the step. One calculator jumped between all these structures, which is the likely cause of any warning on its trajectory's energy.", "known_errors": ["Against 15 barriers of small molecules on Ru, Rh, Ir and NiAl, derived from measurements (three are those of functionals that match molecular beams, one of them RPBE), the mean absolute error was 0.41 eV (46% of the mean size) in rev-vdW-DF2, 0.50 (55%) in r²SCAN+rVV10, 0.35 (39%) in optB88-vdW and 0.16 (18%) in RPBE. On average rev-vdW-DF2 put the 7 from the gas 0.56 eV (77%) too low, the 5 splittings on the surface 0.29 eV (31%) too low and the 3 recombinations 0.28 eV (22%) too high. In rev-vdW-DF2, 29 differences between them of over 0.2 eV (0.87 on average) were 58% off, and 86% had the right sign. So rev-vdW-DF2 missed our pass mark (0.2 eV and 25%, with differences under 50% off and 85% right in sign). RPBE met it. Trends between faces are barely tested. No measured case had a halogen, a precursor or a large ligand, or was on Mo or a silicide.", "In all 26 whole reactions that were checked against tabulated enthalpies (of metal halides, carbonyls and RuO₄), all four methods put the way from the gaseous precursor to the film too far uphill, by a mean 1.6 to 1.9 eV a molecule (47% to 57% of the mean size). Their spread doesn't show this error, and how it's shared among the steps is unknown.", "A random 162 steps were searched again on PET-MAD alone, about three times as hard and from another seed. In rev-vdW-DF2 its top was over 0.1 eV lower (about 14% of a typical barrier) in 24, and that much higher in 11. Only 10 of the lower ones were converged saddles that lead to the products, and those were at most 0.5 eV lower.", "As a test of the program alone, VASP made r²SCAN+rVV10 single points on the same structures for 1099 steps of smaller fragments without spin. Its barriers differed from our DFT code's by a mean 0.004 eV (0.6% of their mean size), and by at most 0.03."], "outcome": "The top is a saddle that was converged on DFT's forces, with a negative curvature along its mode. DFT relaxations from its two sides gave the structures before and after it. Those could stop at 0.05 eV/Å, so either may be a shelf and no true minimum. It's the highest point of a path of several stages, not all of which DFT followed. The reactants are still whole on both sides of this saddle, so it only changes how they're bound. A further search went on from there towards the products, and its top lies 0.46 eV lower in rev-vdW-DF2.", "reaction_energy_eV": {"rev-vdW-DF2": -0.86, "r²SCAN+rVV10": -0.84, "optB88-vdW": -1.0, "RPBE": -1.66, "range": "0.82 eV, 75% of their mean size (0.16 eV without RPBE)", "signs": "agree"}, "in_rev-vdW-DF2": {"apart": {"Ir(cyclo[CH2CH2CHCHCH2CHCHCH])(EtCp)*": "Ir to 4 Ir; C to 1 Ir (×8)", "Ir(EtCp)*": "Ir to 4 Ir", "cyclo[CH2CH2CHCHCH2CHCHCH]*": "C to 1 Ir (×5)"}, "along_the_path": {"before": {"eV_against_the_top_on_the_structures_mesh": -0.69, "parting_Ir1–C35_Å": 2.2, "bonded": "Ir to 2 Ir; C to 1 Ir (×6)"}, "top": {"eV_against_the_top_on_the_structures_mesh": 0.0, "parting_Ir1–C35_Å": 2.18, "bonded": "Ir to 4 Ir; C to 1 Ir (×7)"}, "after": {"eV_against_the_top_on_the_structures_mesh": -0.67, "parting_Ir1–C35_Å": 2.16, "bonded": "Ir to 2 Ir; C to 1 Ir (×6); C to 2 Ir; H to 1 Ir"}}, "at_the_top": {"bonds_to_the_slab_Å": {"Ir1–Ir(s)": [2.46, 2.52, 2.9, 3.01], "C9–Ir(s)": [2.21], "C12–Ir(s)": [2.19], "C14–Ir(s)": [2.21], "C16–Ir(s)": [2.21], "C20–Ir(s)": [2.19], "C25–Ir(s)": [2.22], "C27–Ir(s)": [2.44]}, "own_bonds_Å": {"C2–C6": 1.53, "C6–C9": 1.51, "Ir1–C10": 2.15, "C12–C14": 1.45, "C9–C16": 1.46, "C14–C16": 1.48, "Ir1–C18": 2.24, "C18–C20": 1.47, "C20–C22": 1.53, "C25–C27": 1.45, "C27–C29": 1.53, "C29–C32": 1.53, "Ir1–C35": 2.18, "C18–C35": 1.42}, "bader_charge_e": -0.08, "bader_charges_e": {"Ir1": 0.25, "C2": 0.03, "C6": 0.06, "C9": -0.07, "C10": -0.09, "C12": -0.08, "C14": -0.11, "C16": -0.11, "C18": -0.09, "C20": -0.08, "C22": 0.04, "C25": -0.11, "C27": -0.14, "C29": 0.05, "C32": 0.06, "C35": -0.09}, "work_function_eV": {"clean": 5.81, "with_it": 4.42}, "d_band_centre_of_the_bonded_atoms_when_clean_eV": -2.03, "largest_move_of_a_slab_atom_Å": 0.26, "wavenumbers_cm-1": "161i 39 79 85 93 95 121 139 153 165 178 182 201 212 217 246 267 320 327 352 358 364 377 396 453 478 523 572 584 591 627 656 661 720 741 760 766 802 806 814 819 847 847 863 882 903 923 928 938 943 949 982 994 998 1001 1017 1024 1028 1033 1093 1122 1132 1152 1162 1176 1187 1199 1216 1243 1272 1273 1284 1291 1295 1306 1321 1328 1334 1353 1369 1376 1395 1405 1412 1428 1443 1447 1448 2837 2853 2862 2871 2884 2888 2913 2933 2936 2945 2951 2964 2984 2993 2997 3011 3012 3018 3035 3074"}}, "notes": ["Whatever has over nine atoms other than H is in a wider cell than the rest. Each energy is taken against its own cell's clean slab."], "doubts": ["Some of these results are doubtful; see the notes after them."], "notes_on_the_results": {"doubts": ["Ir(cyclo[CH2CH2CHCHCH2CHCHCH])(EtCp)* has a ring that lies on the slab, and holds its Ir by only one carbon, so it's well on the way to splitting."]}, "run_times": ["a search for a fragment's poses with the learned potential PET-MAD (161 atoms): 2,466 s on 16 vCPUs (AMD EPYC).", "a search for a step's saddles with the learned potential PET-MAD, 2 runs (161 atoms): 4,159 to 6,737 s each on 16 vCPUs (AMD EPYC, Intel Xeon).", "rev-vdW-DF2 search for a saddle and its ends in our DFT code, with the learned potential PET-MAD choosing the steps, 2 runs (161 atoms): 2,934 to 7,036 s each on 16 vCPUs (Intel Xeon).", "rev-vdW-DF2 relaxation of a slab in our DFT code (125 atoms): 186 s on 16 vCPUs (Intel Xeon).", "a run of our DFT code that needed more memory, 2 runs (125 to 161 atoms): 259 to 365 s each on 16 vCPUs (AMD EPYC, Intel Xeon).", "rev-vdW-DF2 single point on a slab in our DFT code, with a search for lower electronic states, 2 runs (125 to 161 atoms): 469 to 1,316 s each on 32 vCPUs (AMD EPYC, Intel Xeon).", "r²SCAN+rVV10 single point on a slab in our DFT code, with a search for lower electronic states, 2 runs (125 to 161 atoms): 492 to 524 s each on 16 vCPUs (AMD EPYC).", "optB88-vdW single point on a slab in our DFT code, with a search for lower electronic states, 2 runs (125 to 161 atoms): 178 to 226 s each on 16 vCPUs (AMD EPYC).", "RPBE single point on a slab in our DFT code, with a search for lower electronic states, 2 runs (125 to 161 atoms): 162 to 165 s each on 16 vCPUs (AMD EPYC).", "rev-vdW-DF2 single point on a slab in our DFT code, with a search for lower electronic states (125 atoms): 92 s on 16 vCPUs (AMD EPYC).", "searches for saddles and their ends with a learned potential, and not DFT (161 atoms): 53 s on one shared H100.", "rev-vdW-DF2 force constants of an adsorbate by finite differences in our DFT code, 6 runs (161 atoms): 1,631 to 2,502 s each on 16 vCPUs (AMD EPYC, Intel Xeon)."]}